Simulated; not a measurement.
{"formula": "BaMg6Au3", "space_group": "P2_1/m", "property": "plasma frequency and Fermi velocity", "method": {"name": "r²SCAN", "program": "The DFT code and BoltzTraP2 26.3.1", "known_error": "In our tests on 28 metals, its plasma frequencies missed the measured ones by 13% in the median and were mostly too high, most of all in the magnets Fe and FeSn, at 1.7 and 2.6 times the measured."}, "notes": ["BoltzTraP2 interpolated the bands from 6752 irreducible k-points. The sums over the Fermi surface are at 300 K, without spin–orbit coupling. The plasma frequency is Drude's, unscreened. All electrons are taken to have one mean free path λ, which isn't calculated. Correlations that make electrons heavier are left out."], "structure": {"cell": {"a": 9.949, "b": 4.388, "c": 10.858, "beta": 97.44}, "sites": [["Ba", "2e", 0.0761, 0.25, 0.2097], ["Mg", "2e", 0.0921, 0.25, 0.5755], ["Mg", "2e", 0.3748, 0.25, 0.4816], ["Mg", "2e", 0.4446, 0.25, 0.9047], ["Mg", "2e", 0.6217, 0.25, 0.7079], ["Mg", "2e", 0.6756, 0.25, 0.2953], ["Mg", "2e", 0.7393, 0.25, 0.0091], ["Au", "2e", 0.1844, 0.25, 0.8274], ["Au", "2e", 0.4101, 0.25, 0.1506], ["Au", "2e", 0.8038, 0.25, 0.5386]], "relaxed_in": "r²SCAN", "starting_structure": "a calculated one from the Alexandria database"}, "values": {"plasma_frequency_eV": 3.76, "rms_fermi_velocity_1e5_m_per_s": 5.42, "resistivity_times_mean_free_path_1e-16_ohm_m2": 20.4, "lowest_plasma_frequency_eV": 2.65, "highest_plasma_frequency_eV": 5.0, "resistivity_times_mean_free_path_along_best_axis_1e-16_ohm_m2": 12.4, "resistivity_times_mean_free_path_along_worst_axis_1e-16_ohm_m2": 36.6}, "ground_state": {"method": "r²SCAN", "program": "dft", "energy_above_hull_meV_per_atom": 58, "magnetic_order": "none"}, "notes_on_the_results": {"notes": ["The plasma frequency is 5.00 eV along b, 3.24 at 19° from the normal to the ab plane and 2.65 at 19° from a, with a root mean square of 3.76. On their own k-mesh, these sums have 0.43 states per eV and atom at the Fermi level.", "The resistivity times λ is 12.4 × 10⁻¹⁶ Ω m² along b, 25.4 at 13° from [101] and 36.6 at 18° from [10−1], with a harmonic mean of 20.4."]}, "run_times": {"this_property": ["r²SCAN single point with band energies, 22 runs (20 atoms, 100 k-points): from 28 s (bands at 55 k-points) to 2.4 min (bands at 750 k-points) on 16 vCPUs, summing to 33 min.", "BoltzTraP2, band interpolation and Boltzmann transport, 5 runs (20 atoms): from 3 s (10 bands, 55 irreducible k-points) to 34 s (12 bands, 2,471 irreducible k-points) on 4 vCPUs (AMD EPYC), summing to 53 s.", "BoltzTraP2, band interpolation and Boltzmann transport (20 atoms, 12 bands, 6,752 irreducible k-points): 2.0 min on 32 vCPUs (Intel Xeon).", "Together these used 9.8 vCPU-hours."]}}